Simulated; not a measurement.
{"formula": "InSbS3", "space_group": "Pnma", "property": "barrier to an ion's migration", "of": {"ion": "S", "charge": -2, "mechanism": "vacancy", "path": "the easiest that leads in all three directions"}, "method": {"name": "r²SCAN+rVV10 in a supercell, on paths from nudged elastic bands in the learned potential PET-MAD", "program": "The DFT code, with UPET 0.3.1 and ASE 3.30 for the paths", "known_error": "For doubly charged ions in crystals without moments we have compared only four barriers with measurements, which plain r²SCAN missed by 0.1 to 0.3 eV, three of them too low."}, "notes": ["The barrier is the least energy, above the lowest form of one isolated vacancy, at which the hops that were found join into one network in three directions. The energy to make the vacancy, its binding to other defects, and zero-point motion are left out.", "The supercell has 80 atoms and repeats every 12.1 Å, with the crystal's lattice held. The vacancy is made by removing S²⁻, against a uniform background charge, so no polaron goes with it.", "The potential's own values come from structures that the learned potential PET-MAD relaxed and DFT didn't. The potential was trained on r²SCAN, and has no notion of charge.", "An element's sites are numbered in the order in which the structure lists them.", "Fixed settings of the search for hops, unless a run says otherwise: BFGS relaxes the defect's forms to 0.015 eV/Å or for 150 steps, whichever comes first. A band starts with 5 to 9 images between its ends, and has springs of 1 eV/Å² and the improved tangent. FIRE moves it to 0.3 eV/Å or for 25 steps, and then, with its top image climbing and looser limits for the others, to 0.04 eV/Å or for 80 steps. A band that passes a resting place is split there. A top image that hasn't settled is then moved on its own, by BFGS. A hop is given up if its ends relax to other places, if over 0.12 eV/Å is left on its top image, or if an atom jumps over 2.2 Å between images. In a larger cell BFGS relaxes each form and saddle to 0.01 eV/Å or for 110 steps, with a saddle kept from moving along its band. Any band still running 120 minutes into the search is stopped, and so is any relaxation at 180 minutes.", "Fixed settings of DFT's correction of a hop: it takes up to 10 quasi-Newton steps, which start from the potential's force constants and move no atom over 0.2 Å. They end once the next is predicted to change the energy by under 0.02 eV, or 0.06 after the last that is allowed, and that change is added. A saddle whose first forces reach 0.15 eV/Å (rms) is also tested by a step off it, if any step is left.", "The values leave out spin–orbit coupling.", "The remaining notes are on the crystal's structure and ground state.", "The gap in r²SCAN+rVV10 is typically 20 to 30% too narrow, by our tests."], "caution": "Some of these results are doubtful; see the notes after them.", "structure": {"cell": {"a": 9.325, "b": 3.824, "c": 13.277}, "sites": [["In", "4c", 0.1526, 0.25, 0.0438], ["Sb", "4c", 0.0268, 0.25, 0.6505], ["S", "4c", 0.001, 0.25, 0.8833], ["S", "4c", 0.1587, 0.25, 0.484], ["S", "4c", 0.3094, 0.25, 0.2082]], "relaxed_in": "r²SCAN+rVV10", "starting_structure": "a calculated one from the Materials Project"}, "values": {"barrier_in_all_three_directions_eV": 1.08, "hops_calculated_in_DFT": [{"between": "S1 and S2", "length_Å": 3.65, "direction": "in the ac plane", "saddle_above_the_lowest_form_eV": 0.76}, {"between": "S2 and S3", "length_Å": 3.55, "saddle_above_the_lowest_form_eV": 0.92}, {"between": "S2 and S2", "length_Å": 3.55, "saddle_above_the_lowest_form_eV": 1.08}, {"between": "S1 and S3", "length_Å": 3.49, "saddle_above_the_lowest_form_eV": 1.08}], "energy_above_the_lowest_form_eV": {"S1": 0.0, "S2": 0.04, "S3": 0.23}, "neighbours_of_the_moving_ion": {"at_the_limiting_saddle": "1 Sb at 2.36 Å and 1 In at 3.20 Å", "nearest_other_atom_there": "S at 3.21 Å", "nearest_Sb_there_had_they_not_moved": "2.59 Å", "nearest_Sb_when_it_is_on_its_lattice_site": "2 at 2.56 Å"}, "by_the_learned_potential_alone": {"barrier_in_all_three_directions_without_size_correction_eV": 1.13, "energies_along_the_limiting_hop_without_size_correction_eV": [0.02, 0.25, 0.78, 1.08, 0.96, 0.81, 0.63, 0.47, 0.37], "limiting_hop_bows_by_Å": 0.5}}, "ground_state": {"method": "r²SCAN+rVV10", "program": "dft", "energy_above_hull_meV_per_atom": 0, "magnetic_order": "none"}, "notes_on_the_results": {"notes": ["As the potential relaxes it in this supercell, without DFT, the vacancy is lowest at S2. It is 0.02 eV higher at S1 and 0.10 eV higher at S3.", "The barrier isn't corrected for the strain between the defect and its periodic copies, which is often worth 0.1 eV. The potential's correction, from a cell of 320 atoms (20.2 Å), wasn't applied, since its energies, on structures that it relaxed and DFT didn't, shift there against each other by up to 0.35 eV, which is more than strain would explain, so the cell's size may matter more than usual.", "On the potential's vacancy and saddle, r²SCAN+rVV10 found forces of 0.07 eV/Å (rms). Relaxing them in r²SCAN+rVV10 moved atoms by up to 0.11 Å. That took 1 step for the vacancy and 1 step for the saddle.", "The easiest path, which crosses the crystal along b, takes 0.88 eV, by a calculation that rests partly on structures which only the potential relaxed.", "To the potential this lattice is squeezed, with a mean pressure of 1.0 GPa, which can shift its own values.", "In the supercell the potential has 1.10 eV for the saddle that limits its own easiest path, and on the same structures, with no atom moved, a second potential, PET-OMat, has 0.77 eV.", "The search follows a limited number of forms and hops, and can miss a lower path. Of 15 candidate hops, 9 were followed to a saddle.", "The remaining notes are on the crystal's structure and ground state.", "Learned potentials relaxed some other structures of this formula and put them higher, and DFT didn't calculate them, so one may still be lower."]}, "run_times": {"this_property": ["The learned potential PET-MAD, relaxations and nudged elastic bands for a vacancy's hops (79 atoms, at least 9 paths, minima and saddles relaxed again with 319 atoms): 7.2 min on 16 vCPUs (AMD EPYC).", "The learned potential PET-MAD, finite-difference Hessian to precondition DFT's steps, 7 runs (79 atoms): 48 to 58 s each on 4 vCPUs, summing to 6.0 min.", "r²SCAN+rVV10 single point, 14 runs (79 atoms, 1 k-point, charged cell): 10 to 17 s each on 16 vCPUs (AMD EPYC), summing to 3.0 min.", "Together these used 3.1 vCPU-hours."]}}